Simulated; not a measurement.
{"formula": "NdAlO3", "space_group": "Pm-3m", "property": "phonon spectrum", "method": {"name": "harmonic phonons by finite displacements in r²SCAN", "program": "Our DFT code for the forces and phonopy 4.13 for the interpolation, with our own scripts for the force constants and sums", "known_error": "In our tests of r²SCAN, 11 of 136 crystals with a measured structure had an imaginary mode, and in 7 crystals whose lowest mode was at 20i to 73i cm⁻¹, VASP's lay within 9 cm⁻¹ of it."}, "notes": ["The force constants are from frozen waves at 14 distinct wavevectors, on a superlattice that is at least 21 Å across.", "The LO–TO splitting is from Born charges and ε∞ found by perturbation theory in our DFT code with r²SCAN.", "The optical frequencies at Γ are without the shift of the longitudinal modes.", "The zone's boundary is listed only where a wave doubles the cell.", "The dispersion's lines are in the reciprocal axes of the conventional cell, and run from Γ up to the wave that doubles the primitive cell. A point with * is interpolated, which is least sure for the lowest branches, and can make a real mode imaginary. At ζ = 0 the longitudinal modes have their shift for that direction.", "A negative frequency is an imaginary one.", "Our tests of these vibrations against measurement had no crystal with a partly filled 4f shell in the core.", "The remaining notes are on the crystal's structure and ground state.", "A real form can lie above another if it is made at high pressure or temperature. DFT can also misrank two forms, as r²SCAN puts rutile above anatase, and hcp Co above bcc.", "Nd is calculated as trivalent, with its 4f electrons held in the core, so their moment and levels are left out. Its PAW file is pslibrary's, regenerated with an added f projector that was set by agreement with VASP.", "The gap in r²SCAN is usually too narrow, but the 4f levels that are left out, above all Pr's and Tb's, can really lie inside a wide gap, and make the real one narrower still."], "caution": "Some of these results are doubtful; see the notes after them.", "structure": {"cell": {"a": 3.746}, "sites": [["Nd", "1a", 0, 0, 0], ["Al", "1b", 0.5, 0.5, 0.5], ["O", "3c", 0, 0.5, 0.5]], "relaxed_in": "r²SCAN", "starting_structure": "a calculated one from the Materials Project"}, "values": {"has_imaginary_modes": true, "most_imaginary_frequency_cm-1": -191, "most_imaginary_at": "R", "highest_frequency_cm-1": 825, "optical_frequencies_at_gamma_cm-1": [124, 124, 124, 284, 284, 284, 437, 437, 437, 712, 712, 712], "highest_longitudinal_frequency_at_gamma_cm-1": 786, "frequencies_at_zone_boundary_cm-1": {"R": [-191, -191, -191, 120, 120, 120, 487, 487, 487, 527, 527, 527, 530, 530, 825], "M": [-80, 82, 113, 113, 321, 321, 373, 379, 379, 537, 544, 558, 558, 694, 781], "X": [81, 81, 200, 235, 235, 340, 340, 358, 371, 427, 427, 645, 704, 704, 715]}, "dispersion_cm-1": {"(ζ, 0, 0)": {"ζ = 0": [0, 0, 0, 124, 124, 268, 284, 284, 284, 437, 437, 597, 712, 712, 786], "ζ = 1/8*": [49, 49, 81, 139, 139, 283, 293, 293, 298, 436, 436, 600, 711, 711, 780], "ζ = 1/4": [71, 71, 145, 183, 183, 313, 313, 322, 326, 433, 433, 609, 708, 708, 762], "ζ = 3/8*": [79, 79, 186, 222, 222, 332, 332, 349, 358, 429, 429, 629, 706, 706, 735], "ζ = 1/2": [81, 81, 200, 235, 235, 340, 340, 358, 371, 427, 427, 645, 704, 704, 715]}, "(ζ, ζ, 0)": {"ζ = 0": [0, 0, 0, 124, 124, 268, 284, 284, 284, 437, 437, 597, 712, 712, 786], "ζ = 1/8*": [60, 63, 110, 146, 156, 279, 282, 301, 328, 435, 453, 598, 693, 710, 787], "ζ = 1/4": [79, 94, 148, 170, 242, 268, 319, 337, 409, 427, 495, 598, 641, 704, 788], "ζ = 3/8*": [82, 101, 109, 131, 296, 320, 330, 367, 410, 489, 539, 574, 587, 697, 784], "ζ = 1/2": [-80, 82, 113, 113, 321, 321, 373, 379, 379, 537, 544, 558, 558, 694, 781]}, "(ζ, ζ, ζ)": {"ζ = 0": [0, 0, 0, 124, 124, 268, 284, 284, 284, 437, 437, 597, 712, 712, 786], "ζ = 1/8": [69, 69, 128, 156, 156, 259, 287, 333, 333, 452, 452, 597, 692, 692, 795], "ζ = 1/4": [99, 99, 135, 173, 177, 177, 383, 407, 407, 486, 486, 580, 636, 636, 812], "ζ = 3/8": [-121, -42, -42, 115, 115, 119, 464, 464, 466, 513, 513, 544, 567, 567, 823], "ζ = 1/2": [-191, -191, -191, 120, 120, 120, 487, 487, 487, 527, 527, 527, 530, 530, 825]}}, "density_of_states": {"bin_width_cm-1": 50, "percent_of_modes": [0, 10, 11, 6, 5, 5, 6, 6, 10, 8, 5, 7, 6, 5, 2, 4, 2], "percent_imaginary": 1.8}, "mean_frequency_cm-1": null, "zero_point_energy_meV_per_atom": null, "vibrational_entropy_J_per_K_mol_atoms": null, "isochoric_heat_capacity_J_per_K_mol_atoms": null}, "ground_state": {"method": "r²SCAN", "program": "our DFT code", "energy_above_hull_meV_per_atom": 21, "magnetic_order_without_4f_moments": "none"}, "notes_on_the_results": {"notes": ["There are imaginary modes at 4 of the 14 wavevectors that were calculated. The lowest calculated mode is 191i cm⁻¹ at R. It has 100% of its kinetic energy on O. O moves furthest. So the crystal would distort at 0 K, unless zero-point motion prevents it. Heat can make such a structure stable, which harmonic phonons can't show.", "The sums over the modes don't count as values, since they need every mode to be real. With every imaginary mode, which is 1.8% of all, taken as a real one of the same size, the sums over the zone give a mean frequency of 381 cm⁻¹, a zero-point energy of 70.9 meV per atom, and at 298 K an entropy of 19.2 and a heat capacity of 18.4 J/(K·mol of atoms).", "The remaining notes are on the crystal's structure and ground state.", "The crystal lies 21 meV per atom above another structure of this formula, one from the Materials Project in space group R-3c."]}, "run_times": {"this_property": ["Our DFT code, r²SCAN single point, 10 runs: from 7 s (5 atoms, 8×8×8 k-mesh) to 30 s (10 atoms, 256 k-points) on 4 vCPUs (AMD EPYC), summing to 3.3 min.", "Our DFT code, r²SCAN single point, 29 runs: from 13 s (20 atoms, 128 k-points) to 42 s (40 atoms, 64 k-points) on 16 vCPUs (AMD EPYC), summing to 12 min.", "Our DFT code, r²SCAN DFPT permittivity and Born charges with their ground state (5 atoms, 256 k-points, 256-point k-mesh for the field's response in a reduced basis, 1,152-point k-mesh for the sum of the electric susceptibility): 39 s on 4 vCPUs (AMD EPYC).", "phonopy, phonon spectrum and thermal properties from given force constants (5 atoms): 2 s on 4 vCPUs (AMD EPYC).", "phonopy, phonon density of states from given force constants (5 atoms): 3 s on 4 vCPUs (AMD EPYC).", "phonopy, phonon dispersion from given force constants (5 atoms): 2 s on 4 vCPUs (AMD EPYC).", "Together these used 3.5 vCPU-hours."]}}